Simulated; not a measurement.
{"formula": "Tl2SnSeS", "space_group": "P2_1/m", "property": "effective masses", "method": {"name": "r²SCAN+rVV10 without spin–orbit coupling or phonons, as the bare bands' conductivity masses, averaged over each edge's carriers at 300 K", "program": "The DFT code and BoltzTraP2 26.3.1", "known_error": "In our tests against HSE06 with spin–orbit coupling, r²SCAN's mean masses were 8% off for the electrons of 12 semiconductors and 13% off for the holes of nine, which were mostly too light."}, "notes": ["A carrier's mass is the harmonic mean over directions.", "The distance to the next band is the least at one k-point, among the states within 0.1 eV of the edge.", "Spin–orbit coupling on its heavy atoms can change the masses markedly.", "Coordinates of k are in the reciprocal axes of the conventional cell.", "The remaining notes are on the crystal's structure and ground state.", "Without spin–orbit coupling, a narrow gap in r²SCAN+rVV10 of a compound of Sb, Te, Hg or Tl can be too wide as well as too narrow."], "caution": "Some of these results are doubtful; see the notes after them.", "structure": {"cell": {"a": 8.767, "b": 4.162, "c": 8.914, "beta": 111.43}, "sites": [["Tl", "2e", 0.1083, 0.25, 0.3282], ["Tl", "2e", 0.2389, 0.25, 0.8519], ["Sn", "2e", 0.4934, 0.25, 0.3582], ["Se", "2e", 0.5874, 0.25, 0.8554], ["S", "2e", 0.796, 0.25, 0.426]], "relaxed_in": "r²SCAN+rVV10", "starting_structure": "a calculated one from the Alexandria database"}, "values": {"electron_mass_mₑ": 0.34, "electron_masses_by_direction_mₑ": {"along b": 0.25, "at 6° from c": 0.29, "at 6° from the normal to the bc plane": 0.72}, "electron_density_of_states_mass_mₑ": 1.0, "effective_density_of_conduction_states_at_300_K_per_cm3": 2.5e+19, "conduction_bottom_at": "Γ", "distance_to_the_next_conduction_band_eV": 0.0, "hole_mass_mₑ": 0.22, "hole_masses_by_direction_mₑ": {"at 6° from the normal to the ab plane": 0.14, "along b": 0.2, "at 6° from a": 0.65}, "hole_density_of_states_mass_mₑ": 0.26, "effective_density_of_valence_states_at_300_K_per_cm3": 3.3e+18, "valence_top_at": "Γ", "distance_to_the_next_valence_band_eV": 0.66}, "ground_state": {"method": "r²SCAN+rVV10", "program": "dft", "energy_above_hull_meV_per_atom": 14, "magnetic_order": "none"}, "notes_on_the_results": {"notes": ["With spin–orbit coupling the conduction bottom is at a point near k = (0.06, 0.45, 0.04), so the electrons' masses may differ from these."]}, "run_times": {"this_property": ["r²SCAN+rVV10 single point with band energies, 6 runs (10 atoms, 80 k-points): from 8 s (bands at 258 k-points) to 19 s (bands at 268 k-points) on 16 vCPUs, summing to 69 s.", "BoltzTraP2, band interpolation and Boltzmann transport (10 atoms, 3 bands, 828 irreducible k-points): 27 s on 4 vCPUs (AMD EPYC).", "Together these used 20 vCPU-minutes."]}}